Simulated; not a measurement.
{"material": "amorphous Zr₅₃Ta₃₁Hf₁₆ oxide", "family": "amorphous high-κ oxides", "design": {"base": "Zr", "second": "Hf", "second_percent": 16, "third": "Ta", "third_percent": 31, "fourth": null, "fourth_percent": 0, "nitrogen": 0}, "nominal_atomic_percent": {"Hf": 5.07, "O": 68.3, "Ta": 9.83, "Zr": 16.8}, "method": "One cell of this glass, which learned potentials quenched from the melt and DFT then relaxed. One cell's values scatter about the glass's. Springs kept the hot anions from pairing. So fast a quench leaves more disorder than a real glass has, and the composition may really crystallise or unmix. VASP then calculated the cells in r²SCAN+rVV10 at one k-point, without spin. A cell counts as relaxed if no force is over 0.15 eV/Å. A learned potential proposes how the ions follow a strain or a field, and directions in which it slides are pinned. That can leave one cell's modulus a fifth too high. The moduli are Voigt's averages, an upper bound. Neighbours are counted within 1.32 times the cation's usual distance to its three nearest anions, and their means are over the cations. The mean bond length averages each kind of bond's median. The formation energy is from the elements' crystals and molecules, whose runs had their own cutoff and k-meshes, with no correction. The electrons' responses are plain r²SCAN's. The spectrum is of independent electrons on a finer mesh, with the empty bands raised by HSE06's shift. Tauc's line is fitted where α is 30,000 to 200,000 per cm, and no gap is given where it ends well below the cells' lowest transitions. The index is at 633 nm, from ε∞ in a finite field, with that spectrum's dispersion.", "check_against_measurements": {"summary": "Against measurements on dense films and bulk glasses of oxides and oxynitrides, this method's mean error, and its root-mean-square error in a change, were: density 1% low and 5% (45 cases); Young's modulus 18% low and 21% (29 cases); index 1% high and 3% (34 cases); dielectric constant κ 3% low and 37% (76 cases); Tauc gap 13% low and 23% (31 cases, and 1 with no value). Over amorphous materials of all sorts, they were 1% high and 2% for 50 bond lengths, and 1% high and 13% for 53 coordination numbers. No formation energy or thermal conductivity was compared.", "properties": {"density": {"bar": "met", "least_change_taken_as_resolved": "12%"}, "Young's modulus": {"bar": "missed, with an error in a change of 21% (23% among films), against a bar of 11% and 64% for predicting no change", "least_change_taken_as_resolved": "26%"}, "refractive index": {"bar": "missed, with an error in a change of 4.1% among films, against a bar of 3.5% and 19% for predicting no change", "least_change_taken_as_resolved": "7%"}, "dielectric constant κ": {"bar": "missed, with an error in a change of 37% (45% among films), against a bar of 15% and 90% for predicting no change", "least_change_taken_as_resolved": "57%"}, "Tauc gap": {"bar": "missed, with an error in a change of 23%, against a bar of 9% and 39% for predicting no change", "least_change_taken_as_resolved": "26%"}, "mean bond length": {"bar": "missed, with an error in a change of 2.7% among films, against a bar of 2% and 22% for predicting no change", "least_change_taken_as_resolved": "4%"}, "mean coordination number": {"bar": "missed, with an error in a change of 13% (15% among films), against a bar of 10% and 69% for predicting no change", "least_change_taken_as_resolved": "17%"}}}, "known_limit": "In the comparison with measurements, five of nine films with much La or Zr had a calculated κ of 1.6 to 1.8 times the measured one, though two of LaLuO₃ had a third too little. So a rise in κ that comes from adding either may not be real.", "atoms_in_the_cell": {"Hf": 5, "O": 69, "Ta": 10, "Zr": 17}, "density_g_per_cm3": 6.853, "youngs_modulus_gpa": 119.199, "mean_coordination": 6.156, "mean_bond_length_angstrom": 2.081, "formation_energy_ev_per_atom": -3.443, "static_dielectric_constant": 18.396, "refractive_index": 2.133, "tauc_gap_ev": 4.908, "bulk_modulus_gpa": 108.452, "shear_modulus_gpa": 45.26, "electronic_dielectric_constant": 4.39, "hse06_gap_between_levels_at_gamma_ev": 4.794, "failures": [], "structure_from_the_learned_potential": {"cubic_cell_side_angstrom": 10.936, "positions_angstrom": {"Hf": [[10.174, 4.942, 5.995], [6.0, 6.234, 10.494], [2.215, 9.529, 1.429], [0.965, 7.778, 4.603], [6.178, 1.569, 0.155]], "O": [[4.732, 4.615, 9.91], [2.783, 2.766, 1.646], [2.1, 2.017, 8.681], [6.548, 2.465, 9.374], [4.706, 7.486, 9.295], [10.057, 7.207, 3.898], [4.624, 8.845, 5.874], [7.958, 7.562, 9.632], [2.633, 5.157, 2.486], [10.806, 3.354, 7.01], [4.608, 6.147, 6.294], [7.702, 3.769, 7.649], [5.663, 10.725, 3.265], [10.734, 1.79, 3.583], [5.869, 7.987, 3.519], [6.559, 10.518, 0.191], [1.261, 8.076, 2.655], [3.141, 8.247, 7.529], [6.129, 5.353, 3.687], [0.319, 9.233, 0.62], [4.045, 10.751, 1.309], [2.88, 9.386, 10.335], [9.13, 10.117, 9.758], [6.765, 8.35, 7.027], [8.442, 6.547, 2.076], [1.648, 0.485, 0.316], [10.414, 1.712, 9.701], [8.854, 1.514, 7.831], [6.388, 5.995, 8.185], [2.215, 5.826, 8.151], [10.649, 3.537, 1.656], [1.697, 9.451, 5.542], [4.863, 5.793, 1.22], [4.815, 2.593, 4.215], [3.773, 10.737, 8.217], [10.425, 0.419, 6.132], [10.789, 4.503, 4.189], [9.498, 8.608, 6.836], [9.846, 4.374, 9.988], [7.939, 8.885, 4.516], [2.837, 6.812, 4.655], [5.53, 2.465, 1.792], [0.734, 7.697, 9.205], [10.611, 6.344, 0.568], [0.909, 10.685, 8.858], [0.815, 6.25, 5.988], [2.047, 0.927, 6.341], [8.295, 3.88, 2.472], [2.211, 10.72, 3.041], [8.18, 2.258, 0.386], [2.361, 4.088, 5.242], [7.588, 0.146, 5.845], [7.831, 1.476, 3.065], [4.371, 0.288, 5.524], [7.443, 4.915, 10.716], [2.336, 2.011, 4.078], [10.502, 9.739, 4.177], [5.67, 2.231, 6.846], [6.32, 8.011, 0.571], [4.282, 1.613, 10.327], [1.618, 4.162, 10.353], [9.996, 0.597, 1.203], [3.86, 3.936, 7.163], [9.963, 5.899, 7.922], [3.746, 8.204, 2.033], [7.905, 3.087, 5.101], [8.718, 9.041, 1.393], [8.364, 6.05, 5.734], [2.509, 6.492, 10.749]], "Ta": [[7.866, 9.122, 10.738], [9.245, 9.913, 5.591], [9.377, 2.047, 2.207], [7.531, 2.091, 6.587], [2.714, 5.578, 6.333], [3.222, 10.087, 6.551], [5.122, 7.532, 7.417], [2.822, 0.666, 9.69], [2.55, 7.783, 9.394], [10.793, 10.866, 10.502]], "Zr": [[3.628, 2.391, 5.829], [6.653, 3.245, 3.412], [4.274, 6.421, 3.054], [0.971, 0.427, 4.531], [0.514, 5.622, 9.593], [8.358, 7.001, 7.666], [10.281, 7.797, 1.91], [3.182, 4.521, 0.477], [8.661, 2.889, 9.425], [5.391, 9.334, 1.813], [5.625, 3.967, 8.226], [6.11, 9.822, 4.918], [3.781, 1.409, 2.667], [0.279, 1.537, 7.761], [9.117, 4.928, 0.94], [1.269, 3.641, 3.155], [7.703, 6.82, 3.902]]}}, "structure_relaxed_by_dft": {"cubic_cell_side_angstrom": 10.908, "positions_angstrom": {"Hf": [[10.093, 4.89, 6.015], [6.003, 6.245, 10.453], [2.193, 9.479, 1.437], [0.92, 7.747, 4.608], [6.202, 1.636, 0.157]], "O": [[4.744, 4.625, 9.861], [2.773, 2.728, 1.674], [2.11, 1.985, 8.693], [6.56, 2.469, 9.315], [4.706, 7.467, 9.265], [9.989, 7.163, 3.878], [4.584, 8.816, 5.852], [7.899, 7.552, 9.608], [2.648, 5.125, 2.482], [10.768, 3.34, 7.071], [4.591, 6.125, 6.255], [7.73, 3.77, 7.591], [5.578, 10.745, 3.258], [10.715, 1.741, 3.552], [5.848, 8.006, 3.504], [6.547, 10.552, 0.199], [1.241, 8.028, 2.661], [3.133, 8.23, 7.523], [6.108, 5.364, 3.688], [0.301, 9.199, 0.635], [4.008, 10.739, 1.246], [2.862, 9.353, 10.324], [9.109, 10.072, 9.706], [6.748, 8.371, 6.978], [8.391, 6.529, 2.031], [1.623, 0.477, 0.342], [10.386, 1.687, 9.674], [8.828, 1.474, 7.807], [6.383, 5.998, 8.129], [2.217, 5.825, 8.139], [10.634, 3.534, 1.672], [1.687, 9.409, 5.544], [4.886, 5.778, 1.218], [4.811, 2.589, 4.22], [3.788, 10.711, 8.239], [10.398, 0.429, 6.091], [10.759, 4.444, 4.229], [9.518, 8.575, 6.791], [9.877, 4.337, 9.974], [7.919, 8.879, 4.483], [2.795, 6.796, 4.652], [5.507, 2.529, 1.777], [0.721, 7.678, 9.212], [10.594, 6.306, 0.567], [0.92, 10.628, 8.84], [0.78, 6.204, 5.975], [2.043, 0.906, 6.358], [8.278, 3.889, 2.48], [2.242, 10.662, 3.051], [8.181, 2.335, 0.379], [2.364, 4.064, 5.213], [7.561, 0.153, 5.795], [7.774, 1.479, 3.028], [4.359, 0.28, 5.533], [7.449, 4.913, 10.608], [2.336, 1.977, 4.1], [10.486, 9.685, 4.143], [5.661, 2.23, 6.827], [6.272, 8.026, 0.554], [4.285, 1.709, 10.323], [1.661, 4.12, 10.333], [9.916, 0.588, 1.181], [3.84, 3.931, 7.152], [9.922, 5.881, 7.913], [3.733, 8.184, 2.018], [7.923, 3.078, 5.074], [8.671, 9.03, 1.397], [8.327, 6.046, 5.727], [2.536, 6.45, 10.744]], "Ta": [[7.823, 9.129, 10.708], [9.221, 9.884, 5.554], [9.346, 2.047, 2.203], [7.523, 2.069, 6.553], [2.688, 5.557, 6.305], [3.197, 10.06, 6.575], [5.108, 7.517, 7.377], [2.858, 0.664, 9.73], [2.545, 7.736, 9.389], [10.758, 10.829, 10.474]], "Zr": [[3.625, 2.372, 5.837], [6.611, 3.278, 3.408], [4.251, 6.408, 3.037], [0.983, 0.402, 4.527], [0.538, 5.585, 9.586], [8.342, 7.013, 7.644], [10.238, 7.77, 1.889], [3.232, 4.445, 0.479], [8.667, 2.905, 9.353], [5.36, 9.344, 1.793], [5.628, 3.982, 8.183], [6.066, 9.797, 4.9], [3.788, 1.372, 2.69], [0.292, 1.495, 7.754], [9.083, 4.9, 0.921], [1.271, 3.614, 3.154], [7.7, 6.822, 3.884]]}}, "run_times": ["melt and quench on the learned potential PET-MAD-S 1.6 (with VASP's single points, to correct its pressure), 6 runs (101 atoms): 5,981 to 6,814 s each on 4 vCPUs (AMD EPYC, Intel Xeon).", "r²SCAN+rVV10 relaxation in VASP, 6 runs (101 atoms): 353 to 847 s each on 16 vCPUs (AMD EPYC, Intel Xeon).", "r²SCAN response to a field in VASP, 4 runs (101 atoms): 1,663 to 3,061 s each on 16 vCPUs (AMD EPYC, Intel Xeon).", "r²SCAN+rVV10 force constants in VASP, 4 runs (101 atoms): 606 to 889 s each on 16 vCPUs (AMD EPYC, Intel Xeon).", "r²SCAN+rVV10 elastic constants in VASP, 6 runs (101 atoms): 1,001 to 1,535 s each on 16 vCPUs (AMD EPYC).", "HSE06 levels in VASP, 4 runs (101 atoms): 192 to 318 s each on 16 vCPUs (AMD EPYC, Intel Xeon).", "r²SCAN optical spectrum in VASP, 4 runs (101 atoms): 606 to 1,236 s each on 16 vCPUs (AMD EPYC, Intel Xeon)."]}